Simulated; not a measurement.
{"formula": "V6Mo5Pd", "space_group": "Immm", "property": "plasma frequency and Fermi velocity", "method": {"name": "r²SCAN", "program": "The DFT code and BoltzTraP2 26.3.1", "known_error": "In our tests on 28 metals, its plasma frequencies missed the measured ones by 13% in the median and were mostly too high, most of all in the magnets Fe and FeSn, at 1.7 and 2.6 times the measured."}, "notes": ["BoltzTraP2 interpolated the bands from 1331 irreducible k-points. The sums over the Fermi surface are at 300 K, without spin–orbit coupling. The plasma frequency is Drude's, unscreened. All electrons are taken to have one mean free path λ, which isn't calculated. Correlations that make electrons heavier are left out."], "values": {"plasma_frequency_eV": 4.36, "rms_fermi_velocity_1e5_m_per_s": 4.57, "resistivity_times_mean_free_path_1e-16_ohm_m2": 12.7, "lowest_plasma_frequency_eV": 4.08, "highest_plasma_frequency_eV": 4.79, "resistivity_times_mean_free_path_along_best_axis_1e-16_ohm_m2": 11.0, "resistivity_times_mean_free_path_along_worst_axis_1e-16_ohm_m2": 13.8}, "structure": {"cell": {"a": 4.32, "b": 6.099, "c": 12.964}, "sites": [["V", "4g", 0, 0.2387, 0], ["V", "8l", 0, 0.2549, 0.3301], ["Mo", "2b", 0, 0.5, 0.5], ["Mo", "4i", 0, 0, 0.1677], ["Mo", "4j", 0.5, 0, 0.3377], ["Pd", "2c", 0.5, 0.5, 0]], "relaxed_in": "r²SCAN", "starting_structure": "a calculated one from the Alexandria database"}, "ground_state": {"method": "r²SCAN", "program": "dft", "energy_above_hull_meV_per_atom": 2, "magnetic_order": "none"}, "notes_on_the_results": {"notes": ["The plasma frequency is 4.79 eV along b, 4.18 along c and 4.08 along a, with a root mean square of 4.36. On their own k-mesh, these sums have 0.50 states per eV and atom at the Fermi level.", "The resistivity times λ is 11.0 × 10⁻¹⁶ Ω m² along b, 13.6 along a and 13.8 along c, with a harmonic mean of 12.7."]}, "run_times": {"this_property": ["r²SCAN single point with band energies, 8 runs (12 atoms, 243 k-points): from 10 s (bands at 93 k-points) to 24 s (bands at 320 k-points) on 16 vCPUs (AMD EPYC), summing to 2.5 min.", "BoltzTraP2, band interpolation and Boltzmann transport, 4 runs (12 atoms, 9 bands): from 5 s (93 irreducible k-points) to 16 s (1,331 irreducible k-points) on 4 vCPUs (AMD EPYC), summing to 33 s.", "Together these used 42 vCPU-minutes."]}}